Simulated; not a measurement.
{"formula": "Na2HgGeO4", "space_group": "Pmn2_1", "property": "band gap", "method": {"name": "HSE06, without phonons or spin–orbit coupling, but for the values that name the coupling", "program": "dft", "known_error": "In our tests on 31 oxides and halides of Zn, Cd, Ga, In, Ge, Sn or Sb, HSE06's gap was nearly always narrower than the measured one, by 0.55 eV on average."}, "notes": ["HSE06's band edges were sought on its k-mesh, at points where the ground state's bands lie at or near their edges, and where its own levels pointed to a narrower gap. So a place that symmetry doesn't fix is usually taken from those bands, and is only rough.", "The change that spin–orbit coupling makes to the gap is from HSE06 made self-consistent with it.", "Coordinates of k are in the reciprocal axes of the conventional cell."], "values": {"band_gap_eV": 2.84, "gap_type": "indirect", "valence_top_at": "near k = (0.43, 0.5, 0.04)", "conduction_bottom_at": "Γ", "least_direct_gap_eV": 2.97, "least_direct_gap_at": "Γ", "band_gap_with_spin_orbit_eV": 2.8, "least_direct_gap_with_spin_orbit_eV": 2.93}, "structure": {"cell": {"a": 6.786, "b": 6.206, "c": 5.599}, "sites": [["Na", "4b", 0.246, 0.1655, 0], ["Hg", "2a", 0, 0.3463, 0.4999], ["Ge", "2a", 0, 0.6656, 0.0078], ["O", "2a", 0, 0.3974, 0.9067], ["O", "2a", 0, 0.6726, 0.3211], ["O", "4b", 0.2093, 0.8097, 0.9052]], "relaxed_in": "r²SCAN", "starting_structure": "a calculated one from the Alexandria database"}, "ground_state": {"method": "r²SCAN", "program": "dft", "energy_above_hull_meV_per_atom": 35, "band_gap_eV": 1.78, "band_gap_with_spin_orbit_eV": 1.73, "magnetic_order": "none"}, "run_times": {"this_property": ["HSE06 single point with band energies, 2 runs (16 atoms): 19 s (54 k-points, bands at 7 k-points) and 26 s (3×3×3 k-mesh, bands at 2 k-points) on 16 vCPUs.", "HSE06+SOC single point with band energies (16 atoms, 3×3×3 k-mesh, bands at 2 k-points): 2.3 min on 32 vCPUs (Intel Xeon).", "Together these used 87 vCPU-minutes."]}}